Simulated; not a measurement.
{"formula": "Ag3CrF6", "space_group": "R-3c", "property": "electric field gradients and quadrupole couplings", "method": {"name": "r²SCAN+U (U = 1 eV on Cr)", "program": "dft", "known_error": "In our tests on 74 crystals, none a known magnet or with a U, 83 quadrupole couplings lay typically 10% from the measured ones, but small ones can be far off, and in four salts with nearly degenerate d orbitals Fe's Mössbauer splittings were mostly 1.6 to 3 times too large."}, "notes": ["The gradients are for atoms at rest. Vzz is the tensor's principal value of largest size. A coupling is the size of eQVzz/h, for the isotope's tabulated quadrupole moment Q (Stone, IAEA, INDC(NDS)-0833, 2021).", "The gradients are those of the magnetic state, whose order, uneven filling of the orbitals or slight distortion can give a site a gradient or an asymmetry that the structure's symmetry forbids. Where it makes a site's atoms differ, the largest is given. An NQR line leaves out the hyperfine field of that order, which would split it.", "The remaining notes are on the crystal's structure and ground state.", "In our tests on five chlorides and bromides, the gap in r²SCAN with a U was up to 1.5 eV too narrow. We have tested no fluoride, whose gap may be several eV too narrow.", "r²SCAN+U can choose the wrong magnetic order, or give one to a crystal that really has none."], "caution": "The crystal's structure or ground state is in some doubt; see the notes after the results.", "structure": {"cell": {"a": 9.554, "c": 11.011}, "sites": [["Ag", "18e", 0.3476, 0, 0.25], ["Cr", "6b", 0, 0, 0], ["F", "36f", 0.0312, 0.1807, 0.4038]], "relaxed_in": "r²SCAN+U (U = 1 eV on Cr)", "starting_structure": "a calculated one from the Alexandria database"}, "values": {"sites": {"Ag": {"Vzz_1e21_V_per_m2": -3.11, "asymmetry": 0.36}, "Cr": {"Vzz_1e21_V_per_m2": 0.43, "asymmetry": 0.0, "Vzz_axis": "along c", "isotope": "53Cr", "quadrupole_coupling_size_MHz": 1.57, "highest_NQR_line_MHz": 0.784}, "F": {"Vzz_1e21_V_per_m2": 7.37, "asymmetry": 0.2}}}, "ground_state": {"method": "r²SCAN+U", "program": "dft", "energy_above_hull_meV_per_atom": 26, "magnetic_order": "ferromagnetic", "kind_of_order_is_decided_in_this_method": false}, "notes_on_the_results": {"notes": ["By Löwdin's projections, Cr's d orbitals hold 4.08 electrons, and dxy + dx²−y² − (dxz + dyz)/2 − dz² is −0.01, with z along the axis of Vzz. These counts move charge from anions to cations, so they compare only between sites with like neighbours, and to about 0.03 electron. A positive imbalance makes Vzz more positive, but uneven p orbitals, which aren't counted, often outweigh it.", "The remaining notes are on the crystal's structure and ground state.", "The magnetic order is undecided, since the lowest states are too close to rank with confidence.", "The gap depends on the order: in r²SCAN+U and on the same k-points, another state, with opposed spins and no net moment, has a gap that is 0.06 eV wider."]}, "run_times": {"this_property": ["r²SCAN+U single point with electric field gradients (20 atoms, 128 k-points, spin-polarised): 21 s on 16 vCPUs (AMD EPYC).", "r²SCAN+U single point (20 atoms, 128 k-points, spin-polarised): 29 s on 16 vCPUs (AMD EPYC).", "Together these used 13 vCPU-minutes."]}}